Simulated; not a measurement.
{"stack_from_the_bottom_up": "Cu(111) | NbSi2(0001)", "subject": "The electrical resistance and the adhesion of a clean, sharp join of two conductors, as at the floor of a via in a chip's wiring.", "series": ["Sharp joins with Cu(111) (what changes is the other conductor, and with it the match of the lattices)", "Sharp joins with NbSi2(0001) (what changes is the other conductor, and with it the match of the lattices)"], "method": {"structure": "Plane-wave PAW r²SCAN in our DFT code, at 0 K, with a smooth cutoff centred on 450 eV and no spin–orbit coupling. The slab has 35 atoms and 21 Å², with vacuum beyond it and a dipole correction. Its crystals share one plane lattice, at which each bulk was relaxed along the normal. Each lead's outer planes keep that bulk's spacing, and the upper ones move as one block. The rest was relaxed with 36 k-points in the plane and 0.2 eV of Gaussian smearing, without spin.", "search": "The learned potentials PET-MAD-XS and PET-MAD proposed forms, in 360 relaxations and short anneals. Those varied each crystal's translation and twin, and the number of each lead's atoms at its face (by whole formula units), which come from or go to its bulk. 2 of 2 independent searches ended within 0.01 J/m² of PET-MAD's lowest. r²SCAN relaxed 4 forms, and the lowest that kept both leads' crystals whole is given. The faces, their terminations and orientation, and the repeat were chosen, and not searched. The interfaces were kept sharp, so mixing and reaction weren't tried.", "resistance": "Landauer transmission at zero bias between two semi-infinite perfect crystals, from plane-wave PAW DFT in our DFT code, in r²SCAN, PBEsol and LAK (the meta-GGA of Lebeda, Aschebrock and Kümmel), all on one structure. The junction's potential comes from a slab of 82 atoms, with about 15 Å or more of each crystal, k-points that span 38 Å or more, a Gaussian smearing of 0.1 eV and no search for lower electronic states. Each crystal's potential comes from a bulk run of its own. The plane waves fade out smoothly around 450 eV in r²SCAN, 360 eV in PBEsol and 570 eV in LAK. The conductance per area, G, is averaged over the electrons' energies at 300 K, with the atoms at rest, and is summed over 244 inequivalent k-points in r²SCAN, on a fixed mesh of 22×22. With G₁ and G₂ the perfect crystals' ballistic conductances, the specific resistance is 1/G − (1/G₁ + 1/G₂)/2, a formula that takes the arriving electrons' directions to be randomised. 1 fΩ m² is 10⁻¹⁵ Ω m².", "adhesion": "The work of adhesion parts two materials. A bare lead is left with a perfect, pure face, for which any atoms come from or go to its bulk. Each half keeps the stack's plane lattice, and was shaken and relaxed by r²SCAN, with no search for reconstructions. The energies are single points with 80 k-points and 0.15 eV of smearing, extrapolated to none, each with a search for lower electronic states, which tries other magnetic orders in r²SCAN only. PBEsol and RPBE use r²SCAN's structures, scaled evenly to their own mean volume of the two leads."}, "checks_and_errors": {"resistance": "This method missed its lab check. On sharp joins of 27 pairs of elemental metals, the main method differed from the resistances measured in cold, mostly sputtered multilayers by a factor of 1.8 on average, with 16 too high, and several off by over threefold. A magnet counted by a quarter of the sum of its two spins' resistances. Without the 4 pairs that mix most in those samples the mean factor was 1.6. Where two pairs' measurements differ by over 75%, it ordered them rightly 83% of the time. Through a layer of h-BN it was many orders of magnitude under the one measurement, whose transferred sheet may not have been in clean contact. We found no usable measurement for a conducting liner, a residue or a compound's join. As a second code, SIESTA with TBtrans repeated 88 of our smaller junctions in PBEsol, on the same structures and by the same formula. Of those, 53 had a liner or residue, and 81 were drawn at random. It gave no result on 2 more. It hadn't finished 2 more. Our DFT code's whole resistance differed from SIESTA's by a median 1.9%, and by at most 17%.", "adhesion": "Works of adhesion missed our lab check, on 12 similar pairs, nearly all with Cu. Clean cells at 0 K differed from the measurements, most of which were made hot, by 99% of their size on average (10 too high).", "our_tests_of_these_stacks": "In 12 stacks, longer leads with refined k-points moved the resistance by under 4%, but by 9% through graphene. In eight, denser k-points moved the work by under 1%. Relaxing 4 Å more of each lead moved the work by up to 3%, and the resistance by up to 4% in six joins and by 5, 9 and 21% through three crystalline films. In 12 joins drawn at random, a search of twice the effort from another seed found a form over 0.01 J/m² lower once, by 0.02 J/m². Another orientation can change both values far more. ", "limits": "A real join is often rough, mixed or contaminated. A small repeat has no widely spaced misfit dislocations, and fixes the crystals' orientation and strain."}, "layers_in_r²SCAN": {"lower Cu": {"crystal": "fcc", "surface_cells": 4, "principal_strains_in_the_plane_percent": [-2.6, -2.6], "strain_along_the_normal_percent": 1.8}, "upper NbSi2": {"crystal": "C40", "surface_cells": 1, "principal_strains_in_the_plane_percent": [2.7, 2.7], "strain_along_the_normal_percent": -0.9, "least_angle_between_its_closest_rows_and_those_of_the_crystal_below_deg": 28}, "atoms_added_to_the_lower_and_the_upper_lead's_perfect_face": [0, 0]}, "resistance": {"by_method": {"r²SCAN": {"specific_resistance_fOhm_m2": 5.0, "conductance_per_fOhm_m2": 0.1446, "perfect_crystal's_ballistic_conductance_per_fOhm_m2": {"lower Cu": 1.12, "upper NbSi2": 0.339}, "percent_of_channels_reflected": {"lower Cu": 87.1, "upper NbSi2": 57.3}, "percent_that_must_reflect_for_want_of_a_channel_at_the_same_wavevector_of_this_cell": {"lower Cu": 70.0, "upper NbSi2": 0.0}, "change_in_the_resistance_on_every_other_k_point_percent": -0.8}, "PBEsol": {"specific_resistance_fOhm_m2": 4.73, "conductance_per_fOhm_m2": 0.1512, "perfect_crystal's_ballistic_conductance_per_fOhm_m2": {"lower Cu": 1.12, "upper NbSi2": 0.348}, "percent_of_channels_reflected": {"lower Cu": 86.5, "upper NbSi2": 56.5}, "percent_that_must_reflect_for_want_of_a_channel_at_the_same_wavevector_of_this_cell": {"lower Cu": 69.0, "upper NbSi2": 0.0}, "change_in_the_resistance_on_every_other_k_point_percent": -3.8}, "LAK": {"specific_resistance_fOhm_m2": 5.19, "conductance_per_fOhm_m2": 0.1404, "perfect_crystal's_ballistic_conductance_per_fOhm_m2": {"lower Cu": 1.12, "upper NbSi2": 0.336}, "percent_of_channels_reflected": {"lower Cu": 87.5, "upper NbSi2": 58.2}, "percent_that_must_reflect_for_want_of_a_channel_at_the_same_wavevector_of_this_cell": {"lower Cu": 69.0, "upper NbSi2": 0.0}, "change_in_the_resistance_on_every_other_k_point_percent": 2.2}}, "range_across_methods_as_percent_of_their_mean": 9.2, "what_it_adds_to_a_via_of_10_by_10_nm_in_r²SCAN_ohm": 50.0, "specific_resistance_if_the_join_scattered_every_electron_at_random_from_r²SCAN's_leads_fOhm_m2": 1.92}, "adhesion": {"lower Cu | upper NbSi2": {"work_of_adhesion_J_m2": {"r²SCAN": 3.26, "PBEsol": 3.48, "RPBE": 2.56}, "work_functions_of_the_parted_faces_in_r²SCAN_eV": {"lower half": 4.97, "upper half": 4.05}}}, "other_low_forms": [{"r²SCAN_energy_over_the_given_form_J_m2": 0.01, "r²SCAN_specific_resistance_fOhm_m2": 4.8}], "bonds_and_charges_in_r²SCAN": {"lower Cu | upper NbSi2": {"spacing_of_the_two_first_layers_A": 2.11, "their_ranges_of_heights_A": [0.56, 0.05], "pairs_of_the_two_materials": {"Cu-Si": {"shortest_A": 2.39, "within_2.92_A": {"per_nm2": 28.6, "mean_A": 2.43}}, "Cu-Nb": {"shortest_A": 2.51, "within_3.32_A": {"per_nm2": 33.3, "mean_A": 3.09}}}, "atoms_at_the_interface": {"lower Cu": {"Cu": {"atoms": 4, "mean_bader_charge_e": -0.1, "mean_hirshfeld_moment_muB": 0.0}}, "upper NbSi2": {"Nb": {"atoms": 1, "mean_bader_charge_e": 1.01, "mean_hirshfeld_moment_muB": 0.0}, "Si": {"atoms": 2, "mean_bader_charge_e": -0.31, "mean_hirshfeld_moment_muB": 0.0}}}}, "the leads' deeper relaxed planes": {"lower Cu": {"Cu": {"atoms": 8, "mean_bader_charge_e": 0.0, "mean_hirshfeld_moment_muB": 0.0}}, "upper NbSi2": {"Nb": {"atoms": 2, "mean_bader_charge_e": 0.94, "mean_hirshfeld_moment_muB": 0.0}, "Si": {"atoms": 4, "mean_bader_charge_e": -0.47, "mean_hirshfeld_moment_muB": 0.0}}}, "net_bader_charge_e_per_nm2": {"lower Cu": -1.9, "upper NbSi2": 1.9}}, "notes": ["r²SCAN found moments of up to 0.5 μB in the stack and 0.5 μB in the upper half, counting the slab's far faces. The other methods' single points lost them, so those moments may be an artefact of r²SCAN."], "structure": {"about": "The relaxed slab. Its first 8 atoms and its next 6 are perfect crystal, which the lower and the upper lead continue.", "cell_A": [[4.9256, 0.0, 0.0], [-2.4628, 4.2657, 0.0], [0.0, 0.0, 33.0]], "atoms_A": [["Cu", 0.0, 2.844, 8.602], ["Cu", 1.231, 0.711, 8.602], ["Cu", 2.463, 2.844, 8.602], ["Cu", 3.694, 0.711, 8.602], ["Cu", -1.231, 3.555, 6.5], ["Cu", 0.0, 1.422, 6.5], ["Cu", 1.231, 3.555, 6.5], ["Cu", 2.463, 1.422, 6.5], ["Nb", 2.452, 2.875, 23.602], ["Si", 0.058, 1.413, 23.602], ["Si", 2.383, 0.071, 23.602], ["Nb", -0.011, 2.875, 25.776], ["Si", 0.058, 0.071, 25.776], ["Si", 2.383, 1.413, 25.776], ["Cu", 2.453, 2.878, 14.619], ["Cu", 3.681, 0.74, 15.107], ["Cu", -0.011, 2.88, 15.04], ["Cu", 1.222, 0.742, 15.181], ["Cu", 2.465, 1.378, 12.784], ["Cu", 1.205, 3.56, 12.741], ["Cu", 0.006, 1.399, 12.929], ["Cu", -1.202, 3.557, 12.751], ["Cu", 1.228, 2.12, 10.715], ["Cu", 0.0, 4.261, 10.659], ["Cu", -1.227, 2.12, 10.716], ["Cu", 0.002, -0.001, 10.704], ["Nb", 2.453, 2.874, 17.133], ["Si", -0.054, 1.424, 17.083], ["Si", 2.494, 0.058, 17.08], ["Nb", -0.011, 2.875, 19.264], ["Si", 0.079, 0.066, 19.259], ["Si", 2.361, 1.418, 19.259], ["Nb", 3.683, 0.742, 21.428], ["Si", -1.244, 3.656, 21.437], ["Si", 1.222, 2.095, 21.437]]}, "run_times": ["r²SCAN relaxation of a bulk crystal, in our DFT code (1 atoms): 5 s on 8 vCPUs (AMD EPYC).", "r²SCAN relaxation of a bulk crystal, in our DFT code (9 atoms): 19 s on 16 vCPUs (Intel Xeon).", "r²SCAN relaxation of the bulk crystals on their common plane lattice, in our DFT code (9 atoms): 29 s on 16 vCPUs (Intel Xeon).", "search for the stack's forms with the learned potentials PET-MAD-XS and PET-MAD, 2 runs (35 atoms): 111 to 123 s each on 16 vCPUs (AMD EPYC).", "r²SCAN relaxation of the stack, in our DFT code, 4 runs (34 to 35 atoms): 76 to 274 s each on 16 vCPUs (AMD EPYC, Intel Xeon).", "r²SCAN single point of a strained bulk crystal, in our DFT code (1 atoms): 11 s on 16 vCPUs (AMD EPYC).", "r²SCAN single point, in our DFT code, 4 runs (15 to 35 atoms): 445 to 1,872 s each on 16 vCPUs (AMD EPYC, Intel Xeon).", "r²SCAN relaxation of one of the parted halves, in our DFT code, 2 runs (15 to 20 atoms): 44 to 60 s each on 16 vCPUs (Intel Xeon).", "PBEsol relaxation of a bulk crystal, in our DFT code (1 atoms): 5 s on 8 vCPUs (AMD EPYC).", "PBEsol relaxation of a bulk crystal, in our DFT code (9 atoms): 12 s on 16 vCPUs (AMD EPYC).", "PBEsol single point, in our DFT code, 3 runs (15 to 35 atoms): 72 to 176 s each on 16 vCPUs (AMD EPYC, Intel Xeon).", "RPBE relaxation of a bulk crystal, in our DFT code (1 atoms): 5 s on 8 vCPUs (AMD EPYC).", "RPBE relaxation of a bulk crystal, in our DFT code (9 atoms): 26 s on 16 vCPUs (Intel Xeon).", "RPBE single point, in our DFT code, 3 runs (15 to 35 atoms): 38 to 432 s each on 16 vCPUs (AMD EPYC, Intel Xeon).", "r²SCAN transmission in our DFT code, 2 runs (82 atoms): 34 to 39 s each on one H100.", "PBEsol transmission in our DFT code (82 atoms): 30 s on one H100.", "LAK transmission in our DFT code (82 atoms): 44 s on one H100."]}